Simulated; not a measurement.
{"formula": "GdIrSi", "space_group": "Pnma", "property": "electric field gradients and quadrupole couplings", "method": {"name": "r²SCAN", "program": "dft", "known_error": "These runs use the DFT code's usual PAW data, as the ground state did."}, "notes": ["The gradients are for atoms at rest. Vzz is the tensor's principal value of largest size. A coupling is the size of eQVzz/h, for the isotope's tabulated quadrupole moment Q (Stone, IAEA, INDC(NDS)-0833, 2021).", "Spin–orbit coupling is left out, which can move the gradients at and beside Gd and Ir. In our tests it moved some heavy elements' by next to nothing, and Bi's in Bi₂Se₃ by over half.", "The gradient at Gd is less sure than the known error says: in our tests on three metals, Gd's was 0.4 to 1.6 times the measured one.", "The gradients are those of the magnetic state, whose order, uneven filling of the orbitals or slight distortion can give a site a gradient or an asymmetry that the structure's symmetry forbids. Where it makes a site's atoms differ, the largest is given. An NQR line leaves out the hyperfine field of that order, which would split it.", "The remaining notes are on the crystal's structure and ground state.", "r²SCAN can choose the wrong magnetic order in a metal."], "caution": "Some of these results are doubtful; see the notes after them.", "structure": {"cell": {"a": 7.021, "b": 4.288, "c": 7.24}, "sites": [["Gd", "4c", 0.0077, 0.25, 0.1808], ["Ir", "4c", 0.3498, 0.25, 0.9298], ["Si", "4c", 0.1962, 0.25, 0.61]], "relaxed_in": "r²SCAN", "starting_structure": "a calculated one from the Open Quantum Materials Database"}, "values": {"sites": {"Gd": {"Vzz_1e21_V_per_m2": 6.83, "asymmetry": 0.9, "isotope": "155Gd", "quadrupole_coupling_size_MHz": 210, "highest_NQR_line_MHz": 118}, "Ir": {"Vzz_1e21_V_per_m2": -12.7, "asymmetry": 0.96, "Vzz_axis": "at 69° to its shortest bond (to Si)", "isotope": "191Ir", "quadrupole_coupling_size_MHz": 250, "highest_NQR_line_MHz": 143}, "Si": {"Vzz_1e21_V_per_m2": 2.04, "asymmetry": 0.45}}}, "ground_state": {"method": "r²SCAN", "program": "dft", "energy_above_hull_meV_per_atom": 10, "magnetic_order": "ferromagnetic", "kind_of_order_is_decided_in_this_method": false}, "notes_on_the_results": {"notes": ["By Löwdin's projections in the DFT code, Ir's d orbitals hold 8.04 electrons, and dxy + dx²−y² − (dxz + dyz)/2 − dz² is −0.04, with z along the axis of Vzz. These counts move charge from anions to cations, so they compare only between sites with like neighbours, and to about 0.03 electron. A positive imbalance makes Vzz more positive, but uneven p orbitals, which aren't counted, often outweigh it.", "The gradient at Ir is less sure than the known error says.", "At Gd and Si, a coarser mesh of k-points may change the gradient by up to a quarter, or by 0.04 × 10²¹ V/m² where it is small.", "Where the asymmetry is near 1, Vzz's sign and axis say little.", "The remaining notes are on the crystal's structure and ground state.", "Learned potentials relaxed some other structures of this formula and put them higher, and DFT didn't calculate them, so one may still be lower.", "The magnetic order is undecided, since the lowest states are too close to rank with confidence."]}, "run_times": {"this_property": ["r²SCAN single point with electric field gradients (12 atoms, 882 k-points, spin-polarised): 2.2 min on 16 vCPUs (Intel Xeon).", "r²SCAN single point with electric field gradients on a coarser k-mesh as a check (12 atoms, 400 k-points, spin-polarised): 2.4 min on 4 vCPUs (Intel Xeon).", "r²SCAN single point (12 atoms, 432 k-points, spin-polarised): 61 s on 16 vCPUs (AMD EPYC).", "Together these used 62 vCPU-minutes."]}}